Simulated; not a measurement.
{"formula": "Na3Cr2PaS6", "space_group": "C2/m", "property": "magnetic ground state among collinear orders", "method": {"name": "r²SCAN", "program": "dft", "known_error": "On compounds of Ce, Yb and the actinides in our tests, it told rightly whether a magnet has a net moment or is an antiferromagnet in 29 of 41, and gave moments to 30 of 43 that have no magnetic order. Its competing phases and elements may have used any of our builds. Put on one zero, their energies agreed within 0.13 meV per atom in nine of ten, but about one magnetic run in fifty ended in another state."}, "notes": ["The moments are spins alone, and a site's is that within a sphere whose radius is about 0.4 of its atom's shortest bond.", "A label such as S1 counts that element's sites, in the structure's order.", "The values with spin–orbit coupling rest on a further run, with no atom moved and the spins started along c. All the others leave it out.", "The polarisation is averaged over about 0.1 eV.", "Few compounds of Pa have been made, so a missing competing phase is likelier than usual.", "A partly filled 5f shell has several states in r²SCAN, and a calculation can end in one that is up to 0.1 eV per atom above the lowest, with another gap and another ranking of the magnetic orders.", "The moments on protactinium are the spins alone, without the orbital moment, which opposes the spin and is usually as large or larger. The real moments on protactinium, and their order, may be quite different, or they may vanish.", "Without a U, r²SCAN can turn an insulating sulfide or selenide with moments into a metal, as r²SCAN did GaV₄S₈ in our tests, though most such metals had no gap in HSE06 either.", "r²SCAN can give a metal moments that are too large, or that the real one lacks, and can choose the wrong order.", "r²SCAN puts the magnetic metals Cr, Fe and Co too low in energy beside many of their compounds, so this crystal's energy above the hull may be too high."], "caution": "Some of these results are doubtful; see the notes after them.", "values": {"magnetic_order": "ferromagnetic", "kind_of_order_is_decided_in_this_method": false, "net_moment_μB_per_formula_unit": 8.0, "magnetisation_T": 0.39, "site_moments_μB": {"Cr": 3.35, "Pa": 0.61, "S1": -0.05, "S2": -0.05}, "spin_polarisation_at_fermi_level_percent": 100, "whole_band_gap_of_the_insulating_spin_eV": 2.96, "with_spin_orbit": {"sizes_of_spin_moments_μB": {"Cr": 3.36, "Pa": 0.52}, "net_spin_moment_μB_per_formula_unit": 7.94}, "without_it_on_the_same_k_points": {"sizes_of_spin_moments_μB": {"Cr": 3.35, "Pa": 0.61}, "net_spin_moment_μB_per_formula_unit": 8.0}, "list_of_orders": [{"order": "parallel spins", "energy_meV_per_magnetic_atom": 0}, {"order": "spins opposed in none of the Cr–Cr pairs at 3.74 Å, all at 6.96 Å and all of the Cr–Pa pairs at 6.96 Å", "energy_meV_per_magnetic_atom": 1.2}, {"order": "spins opposed in 2/3 of the Cr–Cr pairs at 3.74 Å, half at 6.96 Å and none of the Cr–Pa pairs at 6.96 Å (0.3 μB on Pa)", "energy_meV_per_magnetic_atom": 27}, {"order": "spins opposed in all of the Cr–Cr pairs at 3.74 Å and half at 6.96 Å (no moment on Pa)", "energy_meV_per_magnetic_atom": 93}]}, "structure": {"cell": {"a": 6.481, "b": 11.228, "c": 6.962, "beta": 108.11}, "sites": [["Na", "2a", 0, 0, 0], ["Na", "4g", 0, 0.3346, 0], ["Cr", "4h", 0, 0.1668, 0.5], ["Pa", "2d", 0, 0.5, 0.5], ["S", "4i", 0.2236, 0, 0.716], ["S", "8j", 0.2463, 0.3258, 0.7157]], "relaxed_in": "r²SCAN", "starting_structure": "a calculated one from the Alexandria database"}, "ground_state": {"method": "r²SCAN", "program": "dft", "energy_above_hull_meV_per_atom": 28}, "notes_on_the_results": {"notes": ["By their coarse meshes of k-points, the list's energies can be several meV off.", "The magnetic order is undecided, since the lowest states are too close to rank with confidence. The values are for one of them.", "This is the lowest state found from 20 collinear starts. The list's distances and energies, per Cr or Pa atom, are from rougher runs with fewer k-points, on the structure relaxed from parallel spins. The list leaves out further states, from +27 up.", "It is a half-metal, with its gap in the minority spin. r²SCAN puts the filled 5f levels of protactinium too high and the empty ones too low, which can close a gap, and then makes its magnetic order and spin polarisation unreliable."]}}